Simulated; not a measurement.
{"series": "Permittivity and gap: anatase TiO₂ with n times 1 Zn for Ti and 1 O vacancy, in the lowest arrangement found, stress-free", "what_changes": "the share", "about": "These values are gathered from the members' own records, and the series may have further members that aren't given here. A pair of members is compared in the methods that have both. The methods disagree on it if two put it in opposite orders, each by more than any stated margin, and it's otherwise too close to tell if one is within that margin. Signs are counted likewise. A percentage is null where the mean size is within the margin. Agreement between methods doesn't show that they're right.", "quantities": [{"quantity": "1000 over the mean static permittivity", "methods_and_checks": [{"for": ["n = 0"], "about": "DFT in VASP at 0 K, in small ordered cells, from structures that the learned potential PET-MAD proposed. Each functional has its own relaxations. A ferroelectric cell's permittivity is that of one frozen domain. So a dopant or strain that makes it more polar can lower it here, and yet raise it at room temperature, by bringing the Curie point nearer. No such permittivity has a check against measurements. Of the checks against measurements that bear on such cells, r²SCAN+rVV10 passed 1 and missed 2, as the members' records say."}, {"for": ["n = 1 in 16 formula units, Ti₁₅ZnO₃₁", "n = 1 in 12 formula units, Ti₁₁ZnO₂₃", "n = 1 in 8 formula units, Ti₇ZnO₁₅", "n = 2 in 8 formula units, Ti₆Zn₂O₁₄"], "about": "DFT in VASP at 0 K, in small ordered cells, from structures that the learned potential PET-MAD proposed. Each functional has its own relaxations. A ferroelectric cell's permittivity is that of one frozen domain. So a dopant or strain that makes it more polar can lower it here, and yet raise it at room temperature, by bringing the Curie point nearer. No such permittivity has a check against measurements. Of the checks against measurements that bear on such cells, r²SCAN+rVV10 passed 1 and missed 3, as the members' records say. It missed the check of changes with doping and alloying. A doped cell is one arrangement in one shape of cell, either of which can decide the sign of a change."}], "members": [{"member": "n = 0", "r²SCAN+rVV10": 21.0, "PBEsol": 19.3, "LDA": 22.4}, {"member": "n = 1 in 16 formula units, Ti₁₅ZnO₃₁", "note": "By formal charges, its ions' shifts give a polarisation in µC/cm² of 2.3 in r²SCAN+rVV10, 2.9 in PBEsol and 2.8 in the LDA. Its own record lists a doubt.", "r²SCAN+rVV10": 22.9, "PBEsol": 20.4, "LDA": 25.4}, {"member": "n = 1 in 12 formula units, Ti₁₁ZnO₂₃", "note": "Its own record lists a doubt.", "r²SCAN+rVV10": 26.9, "PBEsol": 24.6, "LDA": 29.3}, {"member": "n = 1 in 8 formula units, Ti₇ZnO₁₅", "note": "Its own record lists a doubt.", "r²SCAN+rVV10": 26.5, "PBEsol": 24.4, "LDA": 25.2}, {"member": "n = 2 in 8 formula units, Ti₆Zn₂O₁₄", "note": "The anatase cell is at the edge of what counts as that phase, since in the LDA its bonds or its shape have changed by more than the search itself allowed. The anatase cell ends in another form in the LDA than in r²SCAN+rVV10 and PBEsol, so their values are for different structures, in which some distances differ by about 0.8 Å or more, even at one volume. Its own record lists a doubt.", "r²SCAN+rVV10": 50.5, "PBEsol": 48.4, "LDA": 40.2}], "agreement": {"margin": 0.5, "all methods": {"on_each_member's_sign": {"agree": 5, "disagree": 0}, "on_each_pair's_order": {"agree": 8, "disagree": 0, "too_close_to_tell": 2}}, "PBEsol against r²SCAN+rVV10": {"on_each_member's_sign": {"agree": 5, "disagree": 0}, "on_each_pair's_order": {"agree": 9, "disagree": 0, "too_close_to_tell": 1}, "mean_difference": -2.14, "mean_absolute_difference_as_percent_of_the_mean_size": 7.2, "mean_absolute_difference_in_changes_between_members_as_percent_of_their_mean_size": 2.9}, "LDA against r²SCAN+rVV10": {"on_each_member's_sign": {"agree": 5, "disagree": 0}, "on_each_pair's_order": {"agree": 8, "disagree": 0, "too_close_to_tell": 2}, "mean_difference": -1.06, "mean_absolute_difference_as_percent_of_the_mean_size": 12.1, "mean_absolute_difference_in_changes_between_members_as_percent_of_their_mean_size": 46.5}}}, {"quantity": "the permittivity between fields of ±1 MV/cm along the most polarisable axis", "methods_and_checks": [{"for": ["n = 0"], "about": "DFT in VASP at 0 K, in small ordered cells, from structures that the learned potential PET-MAD proposed. Each functional has its own relaxations. Of the checks against measurements that bear on such cells, r²SCAN+rVV10 passed none and missed 1, as the members' records say."}, {"for": ["n = 1 in 16 formula units, Ti₁₅ZnO₃₁", "n = 1 in 12 formula units, Ti₁₁ZnO₂₃", "n = 1 in 8 formula units, Ti₇ZnO₁₅", "n = 2 in 8 formula units, Ti₆Zn₂O₁₄"], "about": "DFT in VASP at 0 K, in small ordered cells, from structures that the learned potential PET-MAD proposed. Each functional has its own relaxations. Of the checks against measurements that bear on such cells, r²SCAN+rVV10 passed none and missed 1, as the members' records say. A doped cell is one arrangement in one shape of cell, either of which can decide the sign of a change."}], "members": [{"member": "n = 0", "r²SCAN+rVV10": 57.3, "PBEsol": 62.6, "LDA": 53.1}, {"member": "n = 1 in 16 formula units, Ti₁₅ZnO₃₁", "note": "Its own record lists a doubt.", "r²SCAN+rVV10": 54.5, "PBEsol": 63.0, "LDA": 48.5}, {"member": "n = 1 in 12 formula units, Ti₁₁ZnO₂₃", "note": "Its own record lists a doubt.", "r²SCAN+rVV10": 44.2, "PBEsol": 50.3, "LDA": 40.2}, {"member": "n = 1 in 8 formula units, Ti₇ZnO₁₅", "note": "The field switches it in PBEsol. Its own record lists a doubt.", "r²SCAN+rVV10": 70.6, "PBEsol": 90.4, "LDA": 56.2}, {"member": "n = 2 in 8 formula units, Ti₆Zn₂O₁₄", "note": "The anatase cell is at the edge of what counts as that phase, since in the LDA its bonds or its shape have changed by more than the search itself allowed. The anatase cell ends in another form in the LDA than in r²SCAN+rVV10 and PBEsol, so their values are for different structures, in which some distances differ by about 0.8 Å or more, even at one volume. Its own record lists a doubt.", "r²SCAN+rVV10": 24.1, "PBEsol": 25.5, "LDA": 33.4}], "agreement": {"margin": 1.7, "all methods": {"on_each_member's_sign": {"agree": 5, "disagree": 0}, "on_each_pair's_order": {"agree": 9, "disagree": 0, "too_close_to_tell": 1}}, "PBEsol against r²SCAN+rVV10": {"on_each_member's_sign": {"agree": 5, "disagree": 0}, "on_each_pair's_order": {"agree": 9, "disagree": 0, "too_close_to_tell": 1}, "mean_difference": 8.22, "mean_absolute_difference_as_percent_of_the_mean_size": 16.4, "mean_absolute_difference_in_changes_between_members_as_percent_of_their_mean_size": 37.7}, "LDA against r²SCAN+rVV10": {"on_each_member's_sign": {"agree": 5, "disagree": 0}, "on_each_pair's_order": {"agree": 10, "disagree": 0}, "mean_difference": -3.86, "mean_absolute_difference_as_percent_of_the_mean_size": 15.1, "mean_absolute_difference_in_changes_between_members_as_percent_of_their_mean_size": 46.6}}}, {"quantity": "the gap, in eV", "methods_and_checks": [{"for": ["n = 0"], "about": "DFT in VASP at 0 K, in small ordered cells, from structures that the learned potential PET-MAD proposed. Each functional has its own relaxations, but for the hybrids and any G₀W₀, which are on the r²SCAN+rVV10 structures. Of the checks against measurements that bear on such cells, HSE06 passed 1 and missed none, as the members' records say."}, {"for": ["n = 1 in 16 formula units, Ti₁₅ZnO₃₁", "n = 1 in 12 formula units, Ti₁₁ZnO₂₃", "n = 1 in 8 formula units, Ti₇ZnO₁₅", "n = 2 in 8 formula units, Ti₆Zn₂O₁₄"], "about": "DFT in VASP at 0 K, in small ordered cells, from structures that the learned potential PET-MAD proposed. Each functional has its own relaxations, but for the hybrids and any G₀W₀, which are on the r²SCAN+rVV10 structures. Of the checks against measurements that bear on such cells, HSE06 passed 1 and missed none, as the members' records say. A doped cell is one arrangement in one shape of cell, either of which can decide the sign of a change."}], "members": [{"member": "n = 0", "r²SCAN+rVV10": 2.55, "PBEsol": 2.14, "LDA": 2.11, "HSE06": 3.69, "dielectric-dependent hybrid": 3.5, "G₀W₀": 3.91}, {"member": "n = 1 in 16 formula units, Ti₁₅ZnO₃₁", "note": "Its own record lists a doubt.", "r²SCAN+rVV10": 2.53, "PBEsol": 2.14, "LDA": 2.08, "HSE06": 3.73, "dielectric-dependent hybrid": 3.64}, {"member": "n = 1 in 12 formula units, Ti₁₁ZnO₂₃", "note": "Its own record lists a doubt.", "r²SCAN+rVV10": 2.87, "PBEsol": 2.46, "LDA": 2.44, "HSE06": 4.08, "dielectric-dependent hybrid": 4.02}, {"member": "n = 1 in 8 formula units, Ti₇ZnO₁₅", "note": "Its own record lists a doubt.", "r²SCAN+rVV10": 2.72, "PBEsol": 2.35, "LDA": 2.27, "HSE06": 3.91, "dielectric-dependent hybrid": 3.96}, {"member": "n = 2 in 8 formula units, Ti₆Zn₂O₁₄", "note": "The anatase cell is at the edge of what counts as that phase, since in the LDA its bonds or its shape have changed by more than the search itself allowed. The anatase cell ends in another form in the LDA than in r²SCAN+rVV10 and PBEsol, so their values are for different structures, in which some distances differ by about 0.8 Å or more, even at one volume. Its own record lists a doubt.", "r²SCAN+rVV10": 3.22, "PBEsol": 2.87, "LDA": 2.59, "HSE06": 4.55, "dielectric-dependent hybrid": 4.68}], "agreement": {"margin": 0.02, "all methods": {"on_each_member's_sign": {"agree": 5, "disagree": 0}, "on_each_pair's_order": {"agree": 9, "disagree": 1}}, "PBEsol against r²SCAN+rVV10": {"on_each_member's_sign": {"agree": 5, "disagree": 0}, "on_each_pair's_order": {"agree": 9, "disagree": 0, "too_close_to_tell": 1}, "mean_difference": -0.386, "mean_absolute_difference_as_percent_of_the_mean_size": 13.9, "mean_absolute_difference_in_changes_between_members_as_percent_of_their_mean_size": 9.4}, "LDA against r²SCAN+rVV10": {"on_each_member's_sign": {"agree": 5, "disagree": 0}, "on_each_pair's_order": {"agree": 9, "disagree": 0, "too_close_to_tell": 1}, "mean_difference": -0.48, "mean_absolute_difference_as_percent_of_the_mean_size": 17.3, "mean_absolute_difference_in_changes_between_members_as_percent_of_their_mean_size": 24.1}, "HSE06 against r²SCAN+rVV10": {"on_each_member's_sign": {"agree": 5, "disagree": 0}, "on_each_pair's_order": {"agree": 9, "disagree": 0, "too_close_to_tell": 1}, "mean_difference": 1.21, "mean_absolute_difference_as_percent_of_the_mean_size": 43.7, "mean_absolute_difference_in_changes_between_members_as_percent_of_their_mean_size": 23.5}, "dielectric-dependent hybrid against r²SCAN+rVV10": {"on_each_member's_sign": {"agree": 5, "disagree": 0}, "on_each_pair's_order": {"agree": 9, "disagree": 0, "too_close_to_tell": 1}, "mean_difference": 1.18, "mean_absolute_difference_as_percent_of_the_mean_size": 42.5, "mean_absolute_difference_in_changes_between_members_as_percent_of_their_mean_size": 67.6}}}]}